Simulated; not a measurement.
{"property": "formation energy and charge levels of a defect in a 2D semiconductor or insulator", "host": "monolayer PdS₂ (pentagonal)", "formula": "PdS2", "defect": "C on a site of S", "symbol": "C_S", "series": ["Atoms on a site of S, in monolayer PdS₂, with what is put in changing", "Monolayers with C on the site of an anion, with the host changing"], "method": "Plane-wave PAW DFT in our DFT code, on a free-standing monolayer that repeats only in its plane, with no symmetry and no vibrations. r²SCAN+rVV10 made 66 rough relaxations in a cell of 48 sites at one k-point, from different sites, remade bonds, random moves and net spins, and from the lowest neutral shapes among 120 relaxations in the learned potential PET-MAD and in another. r²SCAN+rVV10 relaxed the lowest few at each charge in the main cell of 72 sites at Γ, and HSE06, which has no dispersion here, relaxed the lowest few of those, and each charge's shape at the next. r²SCAN+rVV10 also tried HSE06's lowest. rev-vdW-DF2 relaxed only r²SCAN+rVV10's lowest, or failing that HSE06's. Each of these three functionals has its own lattice, which is held. Forces were brought under 0.025 eV/Å. The charges from −2 to +2 were tried. The screened hybrid is a single point on HSE06's structure. It is r²SCAN with a share of exact exchange that follows the sheet's calculated screening, from 7% at short range to 100% at long range. Spin–orbit coupling is only in the values that name it, which are single points with any moment along the normal. Each listed charge's lowest state in the main cell was tested by our DFT code's search for lower electronic states. A charged cell is corrected to a lone defect by our own form of the dielectric-slab correction (after Komsa and others, Phys. Rev. X 4, 031044), with r²SCAN+rVV10's static polarisabilities and the far atoms' potentials.", "lab_check_and_known_error": "This kind missed its lab check for levels, sites and ionisation energies, and passed it for the type of doping. The levels were measured by tunnelling in Mo and W dichalcogenides on substrates, while these sheets are free, and are themselves uncertain by 0.1 to 0.35 eV. With spin–orbit shifts added, HSE06's one-electron levels missed 21 measured depths by 0.30 eV on average (14% of the gap, against a mark of 10%), mostly by being shallower, and ordered 87% of clearly different pairs rightly. Its charge transition levels missed 12 by 0.29 eV (15%), the screened hybrid's by 0.27 (14%), and both ordered only 55% rightly. HSE06 had the measured type of doping in 24 of 26 cases, and the site, shape or spin in 10 of 14, some of them measured on thicker crystals, and two hosts' ionisation energies missed by 3% on average. Before doubtful measurements were set aside those were 25 of 29, 10 of 15 and, for three hosts, 6%. No formation energy was checked against a measurement. In r²SCAN+rVV10, and mostly in Mo and W dichalcogenides, a cell about twice as large moved formation energies and levels by 0.02 eV on average (under 1% of the mean energy or gap), though a shallow carrier's can move by 0.2. In that functional VASP repeated 49 formation energies to 0.02 eV on average (0.7% of their mean size), and 99 levels to under 0.01 eV (0.3% of the gap). In 59 cases from across this kind, a search with three times the starts found an HSE06 state that was over 0.1 eV lower (4% of a typical gap) at 10 of 195 charges, by up to 0.85 eV, though at none in a Mo or W dichalcogenide.", "definitions": "A defect counts as named while its guests stay near their sites and no other atom leaves its own by most of a bond. Other defects of the same atoms, such as swaps, weren't searched in full. Charge transition levels are thermodynamic, between the lowest shapes and spins found at each charge, and include the weakly screened energy of charging a sheet in vacuum. Of the band gaps, only the screened hybrid's and G₀W₀'s have that energy too, so a level just beyond another method's edge (a negative depth) can be inside a free sheet's gap. The screened hybrid's depths can be a few tenths of an eV too large, as its gap is mostly wider than G₀W₀'s and lacks spin–orbit coupling. A substrate or a dielectric would narrow the gap, and make donors and acceptors shallower. A carrier spreads over the cell if its mean weight on the outer half of the atoms is over 60% of that on all. A charge that is only such a carrier isn't counted, and a method that doesn't hold a charge has no value for its levels. A defect that is positive at mid-gap acts as a donor, and one that is negative as an acceptor, while a neutral one may still be a deep trap. There two charges are given where a level lies within 0.1 eV, and a neutral defect's spread carrier counts as given up. The screening length is 2π times the in-plane polarisability. One-electron levels are Kohn–Sham eigenvalues above that method's valence band, aligned by the far atoms with no charge correction. They're among the ten bands on either side of the last filled one, less those that spread over the cell. Without spin or spin–orbit coupling each holds two electrons. HSE06's solid reservoirs have r²SCAN+rVV10's cells, which are scaled to its own minimum unless they hold layers, chains or molecules. In a limit that is rich in one of the host's elements, the monolayer sets the other's, and no further compound is considered. A method in which the monolayer is unstable against its elements has no such limits. Heights count from the bent sheet, and nearest atoms are in Å from the defect's middle, with z along the normal. Moments are Hirshfeld's. A small v is a vacancy.", "notes": ["HSE06 suits metals poorly, so its formation energies that rest on metallic Pd are less sure, though the levels don't rest on that. In HSE06, r²SCAN+rVV10 and rev-vdW-DF2 that metal has a cohesion of about 3.0, 4.4 and 4.0 eV an atom.", "At the charge +2, r²SCAN+rVV10 didn't hold a further hole at the defect.", "At the charge +1, r²SCAN+rVV10 didn't hold a further hole at the defect.", "In HSE06 the level to the charge -2 lies well inside the conduction band, and isn't listed.", "In the screened hybrid the charge -1 is stable over less than 0.15 eV, which is within the method's error."], "host_values": {"lattice_constants_Å": {"HSE06": [5.427, 5.524], "r²SCAN+rVV10": [5.407, 5.526], "rev-vdW-DF2": [5.435, 5.551]}, "bonds_in_HSE06_Å": {"S–S": [2.08], "Pd–S": [2.31, 2.32]}, "band_gap_eV": {"HSE06": 2.19, "screened hybrid": 2.76, "r²SCAN+rVV10": 1.44, "rev-vdW-DF2": 1.3, "r²SCAN+rVV10 with spin–orbit coupling": 1.41, "G₀W₀ from r²SCAN, on HSE06's structure": 2.49}, "valence_band_from_the_vacuum_eV": {"HSE06": -6.2, "screened hybrid": -6.53, "r²SCAN+rVV10": -5.75, "rev-vdW-DF2": -5.78, "r²SCAN+rVV10 with spin–orbit coupling": -5.75}, "static_screening_length_in_r²SCAN+rVV10_Å": 24.8, "formation_energy_eV_per_formula_unit": {"HSE06": -1.29, "r²SCAN+rVV10": -0.65, "rev-vdW-DF2": -0.58}}, "formation_energy_when_neutral_eV": {"from graphite and α-S": {"HSE06": 2.77, "r²SCAN+rVV10": 2.6, "rev-vdW-DF2": 2.49}, "on the two limits": "They are lower bounds, since a guest's own compounds with the host's elements may form first, which can raise them by several eV.", "S-rich, with C from graphite": {"HSE06": 2.77, "r²SCAN+rVV10": 2.6, "rev-vdW-DF2": 2.49}, "Pd-rich, with C from graphite": {"HSE06": 2.12, "r²SCAN+rVV10": 2.28, "rev-vdW-DF2": 2.2}}, "charge_with_the_Fermi_level_at_mid_gap": {"HSE06": "0", "screened hybrid": "0", "r²SCAN+rVV10": "0", "rev-vdW-DF2": "0"}, "charges_stable_within_the_gap": {"HSE06": [0], "screened hybrid": [0, -1]}, "charge_transition_levels": [{"transition": "(0/-1)", "from_the_vacuum_eV": {"HSE06": -3.79, "screened hybrid": -3.91, "r²SCAN+rVV10": -3.97, "rev-vdW-DF2": -4.13, "r²SCAN+rVV10 with spin–orbit coupling": -3.97}, "above_the_valence_band_eV": {"HSE06": 2.41, "screened hybrid": 2.62, "r²SCAN+rVV10": 1.78, "rev-vdW-DF2": 1.65, "r²SCAN+rVV10 with spin–orbit coupling": 1.78}, "below_the_conduction_band_eV": {"HSE06": -0.22, "screened hybrid": 0.14, "r²SCAN+rVV10": -0.35, "rev-vdW-DF2": -0.35, "r²SCAN+rVV10 with spin–orbit coupling": -0.36}}], "agreement_of_the_methods": "HSE06, r²SCAN+rVV10 and rev-vdW-DF2 agree on the sign of the formation energy from the elements, and span 0.28 eV, or 10% of the largest. HSE06, screened hybrid, r²SCAN+rVV10 and rev-vdW-DF2 agree on its charge at mid-gap. From the vacuum, the 4 functionals' (0/-1) levels span 0.34 eV, or 16% of HSE06's gap.", "states": [{"charge": 0, "method": "HSE06", "net_spin_μB": 0, "structure": "One C lies 0.71 Å inwards and 0.12 Å sideways from a site of S, with 1 S at 1.65 Å and 2 Pd at 2.04 Å. The sheet bends by 0.2 Å across the cell.", "Bader_charges_e": ["C -0.40"], "one_electron_levels_in_the_gap_eV": {"HSE06": [], "r²SCAN+rVV10 with spin–orbit coupling": []}, "nearest_atoms": ["C 0.00 0.00 -0.03", "S -1.16 1.18 -0.05", "Pd 1.93 0.64 -0.15", "Pd -0.63 -1.94 -0.10", "S 1.49 -2.63 0.53", "S 2.61 -1.49 -0.79", "S 1.50 2.76 0.69", "S -2.83 -1.43 -0.66", "Pd -3.37 0.64 0.13", "Pd -0.63 3.40 0.15"]}, {"charge": -1, "method": "HSE06", "net_spin_μB": 1, "structure": "One C lies 0.79 Å inwards and 0.10 Å sideways from a site of S, with 1 S at 1.69 Å and 2 Pd at 2.04 Å. The sheet bends by 0.2 Å across the cell.", "largest_moments_μB": ["C 0.32", "Pd 0.16", "Pd 0.08"], "Bader_charges_e": ["C -0.45"], "one_electron_levels_in_the_gap_eV": {"HSE06": ["0.09 (×2): up, filled, 68% on S, 28% on Pd", "1.69: up, filled, 40% on S, 36% on Pd, 23% on C", "0.10: down, filled, 70% on S, 29% on Pd", "0.13: down, filled, 62% on S, 28% on Pd, 10% on C"], "r²SCAN+rVV10 with spin–orbit coupling": ["1.26: filled"]}, "charge_correction_eV": 0.69, "nearest_atoms": ["C 0.00 0.00 -0.30", "S -1.13 1.19 -0.69", "Pd 1.94 0.62 -0.29", "Pd -0.61 -1.95 -0.23", "S 1.45 2.69 0.59", "S 2.64 -1.51 -0.89", "S 1.50 -2.63 0.44", "S -2.80 -1.47 -0.83", "Pd -3.32 0.64 -0.11", "Pd -0.64 3.38 -0.07"]}], "lowest_neutral_shapes_of_the_search": [{"method": "r²SCAN+rVV10, roughly, in the small cell", "above_the_lowest_eV": 0.0, "net_spin_μB": 0, "structure": "One C lies 0.74 Å inwards and 0.13 Å sideways from a site of S, with 1 S at 1.66 Å and 2 Pd at 2.03 Å. The sheet bends by 0.2 Å across the cell."}, {"method": "r²SCAN+rVV10, roughly, in the small cell", "above_the_lowest_eV": 1.5, "net_spin_μB": 0, "structure": "One S lies 0.16 Å inwards and 1.00 Å sideways from a site of S, with 1 C at 1.63 Å and 2 Pd at 2.33 and 2.37 Å. From it, that site's other neighbours are 1 Pd at 3.27 Å. One C lies 0.69 Å inwards and 1.17 Å sideways from a site of S, with 1 S at 1.63 Å and 2 Pd at 2.02 and 2.04 Å. A site of S is empty, and around it Pd–Pd is 4.19 Å, against 3.87 Å in the perfect sheet. Those two sites are 2.10 Å apart. The sheet bends by 0.5 Å across the cell."}], "run_times": ["r²SCAN+rVV10 single point in our DFT code (48 atoms): 17 s on 4 vCPUs (AMD EPYC).", "r²SCAN+rVV10 rough relaxations of the search, up to eight in turn, in our DFT code, 14 runs (48 atoms): 62 to 2,564 s each on 4 vCPUs (AMD EPYC, Intel Xeon).", "relaxations with a learned potential, and not DFT (48 atoms): 11 s on one shared H100.", "relaxations with the learned potential PET-MAD, and not DFT (48 atoms): 82 s on 16 vCPUs (Intel Xeon).", "r²SCAN+rVV10 single point in our DFT code, 4 runs (72 atoms): 18 to 92 s each on 16 vCPUs (AMD EPYC, Intel Xeon).", "r²SCAN+rVV10 relaxation in our DFT code, 7 runs (72 atoms): 56 to 145 s each on 16 vCPUs (AMD EPYC, Intel Xeon).", "HSE06 single point in our DFT code (72 atoms): 10 s on one H200.", "HSE06 relaxation in our DFT code, 2 runs (72 atoms): 100 to 549 s each on 16 vCPUs (Intel Xeon).", "HSE06 relaxation in our DFT code (72 atoms): 19 s on one H100.", "HSE06 search for a lower electronic state in our DFT code, 2 runs (72 atoms): 662 to 838 s each on 16 vCPUs (AMD EPYC 9R45, Intel Xeon 6975P-C).", "r²SCAN+rVV10 search for a lower electronic state in our DFT code, 2 runs (72 atoms): 141 to 270 s each on 16 vCPUs (AMD EPYC, Intel Xeon).", "screened hybrid single point in our DFT code (72 atoms): 20 s on one H100.", "screened hybrid single point with a search for a lower electronic state in our DFT code, 3 runs (72 atoms): 27 to 57 s each on one H100.", "rev-vdW-DF2 single point in our DFT code (72 atoms): 16 s on 16 vCPUs (AMD EPYC).", "rev-vdW-DF2 relaxation with a search for a lower electronic state in our DFT code, 3 runs (72 atoms): 48 to 504 s each on 16 vCPUs (AMD EPYC, Intel Xeon).", "r²SCAN+rVV10 spin–orbit single point in our DFT code (72 atoms): 13 s on one H100.", "r²SCAN+rVV10 spin–orbit single point with a search for a lower electronic state in our DFT code, 2 runs (72 atoms): 13 to 19 s each on one H100.", "HSE06 search for a lower electronic state in our DFT code (72 atoms): 95 s on one H100."]}